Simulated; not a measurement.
{"series": "on hydroxylated α-Al₂O₃(0001), with 15.3 bridging OH per nm²: a precursor of Si binds at O–H and loses H as H₂", "what_changes": "the rest of the precursor", "about": "These values are gathered from the members' own records, and the series may have further members that aren't given here. A pair of members is compared in the methods that have both. The methods disagree on it if two put it in opposite orders, each by more than any stated margin, and it's otherwise too close to tell if one is within that margin. Signs are counted likewise. A percentage is null where the mean size is within the margin. Agreement between methods doesn't show that they're right.", "quantities": [{"quantity": "the barrier from the lowest earlier minimum on the surface to the saddle, in eV", "methods_and_checks": ["Plane-wave PAW DFT on slabs in VASP 6.6.1, with no zero-point terms. A learned potential proposed the structures, r²SCAN+rVV10 converged them, and any other method is a single point on those. This sort of step missed our check against measurements. Against 4 measured apparent activation energies, of silanes with silica's OH and of water with Al–CH₃, with zero-point terms added, r²SCAN+rVV10 was off by 0.27 eV on average (31% of their mean size), and too low in 2. On the same structures the error was 0.26 eV (30%) in HSE06-D3(BJ), 0.28 eV (33%) in rev-vdW-DF2, 0.48 eV (56%) in RPBE. Of 5 differences over 0.3 eV between those cases, r²SCAN+rVV10 had the right sign in 3, and was off by 0.45 eV (55%) on average. One reference was measured in supercritical CO₂, and one is our slope through two measured rates. No barrier of a metal precursor, or on a nitride, was checked. As a rough test of energies, one molecule's ligand exchanges in r²SCAN+rVV10 released this share of a whole cycle's measured heat, which includes the film's condensation: 72% for Al₂O₃. These checks, and any counts of repeated searches, are from calculations in our DFT code, another code. On our DFT code's structures for 81 cases, VASP's barriers and energies differed from that code's by a mean 0.016 eV in r²SCAN+rVV10 (1.4% of their mean size), by 0.009 eV or less in HSE06-D3(BJ) and RPBE (under 1%), and by 0.031 eV in rev-vdW-DF2 (3%). In the 38 quickest of 64 cases that were repeated whole, r²SCAN+rVV10's values differed by a median 0.013 eV (1%). But three of those searches ended with another path or site, and had values up to fourfold, or 1.5 eV, apart. RPBE has no dispersion term, so can put a state that dispersion binds, as it does a large adsorbed molecule, far too high. The methods' agreement is therefore also counted without it."], "members": [{"member": "SiHMe₃", "r²SCAN+rVV10": 1.73, "HSE06-D3(BJ)": 1.75, "rev-vdW-DF2": 1.66, "RPBE": 2.33}, {"member": "SiH₂Me₂", "note": "Its own record lists a doubt. Its saddle is very loose, or another motion's.", "r²SCAN+rVV10": 1.36, "HSE06-D3(BJ)": 1.36, "rev-vdW-DF2": 1.33, "RPBE": 1.84}, {"member": "SiH₃Me", "note": "Its own record lists a doubt.", "r²SCAN+rVV10": 1.3, "HSE06-D3(BJ)": 1.29, "rev-vdW-DF2": 1.25, "RPBE": 1.67}], "agreement": {"margin": 0.03, "all methods but RPBE": {"on_each_member's_sign": {"agree": 3, "disagree": 0}, "on_each_pair's_order": {"agree": 3, "disagree": 0}}, "all methods": {"on_each_member's_sign": {"agree": 3, "disagree": 0}, "on_each_pair's_order": {"agree": 3, "disagree": 0}}, "HSE06-D3(BJ) against r²SCAN+rVV10": {"on_each_member's_sign": {"agree": 3, "disagree": 0}, "on_each_pair's_order": {"agree": 3, "disagree": 0}, "mean_difference": 0.00333, "mean_absolute_difference_as_percent_of_the_mean_size": 0.7, "mean_absolute_difference_in_changes_between_members_as_percent_of_their_mean_size": 7.0}, "rev-vdW-DF2 against r²SCAN+rVV10": {"on_each_member's_sign": {"agree": 3, "disagree": 0}, "on_each_pair's_order": {"agree": 3, "disagree": 0}, "mean_difference": -0.05, "mean_absolute_difference_as_percent_of_the_mean_size": 3.4, "mean_absolute_difference_in_changes_between_members_as_percent_of_their_mean_size": 9.3}, "RPBE against r²SCAN+rVV10": {"on_each_member's_sign": {"agree": 3, "disagree": 0}, "on_each_pair's_order": {"agree": 3, "disagree": 0}, "mean_difference": 0.483, "mean_absolute_difference_as_percent_of_the_mean_size": 33.0, "mean_absolute_difference_in_changes_between_members_as_percent_of_their_mean_size": 53.5}}}, {"quantity": "the largest rise on the whole way from the reactants to the products, any desorption included, in eV", "methods_and_checks": ["Plane-wave PAW DFT on slabs in VASP 6.6.1, with no zero-point terms. A learned potential proposed the structures, r²SCAN+rVV10 converged them, and any other method is a single point on those. This sort of step missed our check against measurements. Against 4 measured apparent activation energies, of silanes with silica's OH and of water with Al–CH₃, with zero-point terms added, r²SCAN+rVV10 was off by 0.27 eV on average (31% of their mean size), and too low in 2. On the same structures the error was 0.26 eV (30%) in HSE06-D3(BJ), 0.28 eV (33%) in rev-vdW-DF2, 0.48 eV (56%) in RPBE. Of 5 differences over 0.3 eV between those cases, r²SCAN+rVV10 had the right sign in 3, and was off by 0.45 eV (55%) on average. One reference was measured in supercritical CO₂, and one is our slope through two measured rates. No barrier of a metal precursor, or on a nitride, was checked. As a rough test of energies, one molecule's ligand exchanges in r²SCAN+rVV10 released this share of a whole cycle's measured heat, which includes the film's condensation: 72% for Al₂O₃. These checks, and any counts of repeated searches, are from calculations in our DFT code, another code. On our DFT code's structures for 81 cases, VASP's barriers and energies differed from that code's by a mean 0.016 eV in r²SCAN+rVV10 (1.4% of their mean size), by 0.009 eV or less in HSE06-D3(BJ) and RPBE (under 1%), and by 0.031 eV in rev-vdW-DF2 (3%). In the 38 quickest of 64 cases that were repeated whole, r²SCAN+rVV10's values differed by a median 0.013 eV (1%). But three of those searches ended with another path or site, and had values up to fourfold, or 1.5 eV, apart. RPBE has no dispersion term, so can put a state that dispersion binds, as it does a large adsorbed molecule, far too high. The methods' agreement is therefore also counted without it."], "members": [{"member": "SiHMe₃", "r²SCAN+rVV10": 1.73, "HSE06-D3(BJ)": 1.75, "rev-vdW-DF2": 1.66, "RPBE": 2.59}, {"member": "SiH₂Me₂", "note": "Its own record lists a doubt. Its saddle is very loose, or another motion's.", "r²SCAN+rVV10": 1.36, "HSE06-D3(BJ)": 1.36, "rev-vdW-DF2": 1.33, "RPBE": 2.03}, {"member": "SiH₃Me", "note": "Its own record lists a doubt.", "r²SCAN+rVV10": 1.3, "HSE06-D3(BJ)": 1.29, "rev-vdW-DF2": 1.25, "RPBE": 1.84}], "agreement": {"margin": 0.03, "all methods but RPBE": {"on_each_member's_sign": {"agree": 3, "disagree": 0}, "on_each_pair's_order": {"agree": 3, "disagree": 0}}, "all methods": {"on_each_member's_sign": {"agree": 3, "disagree": 0}, "on_each_pair's_order": {"agree": 3, "disagree": 0}}, "HSE06-D3(BJ) against r²SCAN+rVV10": {"on_each_member's_sign": {"agree": 3, "disagree": 0}, "on_each_pair's_order": {"agree": 3, "disagree": 0}, "mean_difference": 0.00333, "mean_absolute_difference_as_percent_of_the_mean_size": 0.7, "mean_absolute_difference_in_changes_between_members_as_percent_of_their_mean_size": 7.0}, "rev-vdW-DF2 against r²SCAN+rVV10": {"on_each_member's_sign": {"agree": 3, "disagree": 0}, "on_each_pair's_order": {"agree": 3, "disagree": 0}, "mean_difference": -0.05, "mean_absolute_difference_as_percent_of_the_mean_size": 3.4, "mean_absolute_difference_in_changes_between_members_as_percent_of_their_mean_size": 9.3}, "RPBE against r²SCAN+rVV10": {"on_each_member's_sign": {"agree": 3, "disagree": 0}, "on_each_pair's_order": {"agree": 3, "disagree": 0}, "mean_difference": 0.69, "mean_absolute_difference_as_percent_of_the_mean_size": 47.2, "mean_absolute_difference_in_changes_between_members_as_percent_of_their_mean_size": 74.4}}}, {"quantity": "the saddle's energy from the gas, in eV", "methods_and_checks": ["Plane-wave PAW DFT on slabs in VASP 6.6.1, with no zero-point terms. A learned potential proposed the structures, r²SCAN+rVV10 converged them, and any other method is a single point on those. This sort of step missed our check against measurements. Against 4 measured apparent activation energies, of silanes with silica's OH and of water with Al–CH₃, with zero-point terms added, r²SCAN+rVV10 was off by 0.27 eV on average (31% of their mean size), and too low in 2. On the same structures the error was 0.26 eV (30%) in HSE06-D3(BJ), 0.28 eV (33%) in rev-vdW-DF2, 0.48 eV (56%) in RPBE. Of 5 differences over 0.3 eV between those cases, r²SCAN+rVV10 had the right sign in 3, and was off by 0.45 eV (55%) on average. One reference was measured in supercritical CO₂, and one is our slope through two measured rates. No barrier of a metal precursor, or on a nitride, was checked. As a rough test of energies, one molecule's ligand exchanges in r²SCAN+rVV10 released this share of a whole cycle's measured heat, which includes the film's condensation: 72% for Al₂O₃. These checks, and any counts of repeated searches, are from calculations in our DFT code, another code. On our DFT code's structures for 81 cases, VASP's barriers and energies differed from that code's by a mean 0.016 eV in r²SCAN+rVV10 (1.4% of their mean size), by 0.009 eV or less in HSE06-D3(BJ) and RPBE (under 1%), and by 0.031 eV in rev-vdW-DF2 (3%). In the 38 quickest of 64 cases that were repeated whole, r²SCAN+rVV10's values differed by a median 0.013 eV (1%). But three of those searches ended with another path or site, and had values up to fourfold, or 1.5 eV, apart. RPBE has no dispersion term, so can put a state that dispersion binds, as it does a large adsorbed molecule, far too high. The methods' agreement is therefore also counted without it."], "members": [{"member": "SiHMe₃", "r²SCAN+rVV10": 1.25, "HSE06-D3(BJ)": 1.17, "rev-vdW-DF2": 1.23, "RPBE": 2.59}, {"member": "SiH₂Me₂", "note": "Its own record lists a doubt. Its saddle is very loose, or another motion's.", "r²SCAN+rVV10": 0.94, "HSE06-D3(BJ)": 0.85, "rev-vdW-DF2": 0.93, "RPBE": 2.03}, {"member": "SiH₃Me", "note": "Its own record lists a doubt.", "r²SCAN+rVV10": 0.92, "HSE06-D3(BJ)": 0.84, "rev-vdW-DF2": 0.9, "RPBE": 1.84}], "agreement": {"margin": 0.03, "all methods but RPBE": {"on_each_member's_sign": {"agree": 3, "disagree": 0}, "on_each_pair's_order": {"agree": 2, "disagree": 0, "too_close_to_tell": 1}}, "all methods": {"on_each_member's_sign": {"agree": 3, "disagree": 0}, "on_each_pair's_order": {"agree": 2, "disagree": 0, "too_close_to_tell": 1}}, "HSE06-D3(BJ) against r²SCAN+rVV10": {"on_each_member's_sign": {"agree": 3, "disagree": 0}, "on_each_pair's_order": {"agree": 2, "disagree": 0, "too_close_to_tell": 1}, "mean_difference": -0.0833, "mean_absolute_difference_as_percent_of_the_mean_size": 8.0, "mean_absolute_difference_in_changes_between_members_as_percent_of_their_mean_size": 3.0}, "rev-vdW-DF2 against r²SCAN+rVV10": {"on_each_member's_sign": {"agree": 3, "disagree": 0}, "on_each_pair's_order": {"agree": 2, "disagree": 0, "too_close_to_tell": 1}, "mean_difference": -0.0167, "mean_absolute_difference_as_percent_of_the_mean_size": 1.6, "mean_absolute_difference_in_changes_between_members_as_percent_of_their_mean_size": 3.0}, "RPBE against r²SCAN+rVV10": {"on_each_member's_sign": {"agree": 3, "disagree": 0}, "on_each_pair's_order": {"agree": 2, "disagree": 0, "too_close_to_tell": 1}, "mean_difference": 1.12, "mean_absolute_difference_as_percent_of_the_mean_size": 107.7, "mean_absolute_difference_in_changes_between_members_as_percent_of_their_mean_size": 127.3}}}, {"quantity": "the adsorption energy, in eV", "methods_and_checks": ["Plane-wave PAW DFT on slabs in VASP 6.6.1, with no zero-point terms. A learned potential proposed the structures, r²SCAN+rVV10 converged them, and any other method is a single point on those. This sort of step missed our check against measurements. Against 4 measured apparent activation energies, of silanes with silica's OH and of water with Al–CH₃, with zero-point terms added, r²SCAN+rVV10 was off by 0.27 eV on average (31% of their mean size), and too low in 2. On the same structures the error was 0.26 eV (30%) in HSE06-D3(BJ), 0.28 eV (33%) in rev-vdW-DF2, 0.48 eV (56%) in RPBE. Of 5 differences over 0.3 eV between those cases, r²SCAN+rVV10 had the right sign in 3, and was off by 0.45 eV (55%) on average. One reference was measured in supercritical CO₂, and one is our slope through two measured rates. No barrier of a metal precursor, or on a nitride, was checked. As a rough test of energies, one molecule's ligand exchanges in r²SCAN+rVV10 released this share of a whole cycle's measured heat, which includes the film's condensation: 72% for Al₂O₃. These checks, and any counts of repeated searches, are from calculations in our DFT code, another code. On our DFT code's structures for 81 cases, VASP's barriers and energies differed from that code's by a mean 0.016 eV in r²SCAN+rVV10 (1.4% of their mean size), by 0.009 eV or less in HSE06-D3(BJ) and RPBE (under 1%), and by 0.031 eV in rev-vdW-DF2 (3%). In the 38 quickest of 64 cases that were repeated whole, r²SCAN+rVV10's values differed by a median 0.013 eV (1%). But three of those searches ended with another path or site, and had values up to fourfold, or 1.5 eV, apart. RPBE has no dispersion term, so can put a state that dispersion binds, as it does a large adsorbed molecule, far too high. The methods' agreement is therefore also counted without it."], "members": [{"member": "SiHMe₃", "r²SCAN+rVV10": -0.48, "HSE06-D3(BJ)": -0.58, "rev-vdW-DF2": -0.42, "RPBE": 0.25}, {"member": "SiH₂Me₂", "note": "Its own record lists a doubt.", "r²SCAN+rVV10": -0.42, "HSE06-D3(BJ)": -0.5, "rev-vdW-DF2": -0.39, "RPBE": 0.19}, {"member": "SiH₃Me", "note": "Its own record lists a doubt.", "r²SCAN+rVV10": -0.38, "HSE06-D3(BJ)": -0.45, "rev-vdW-DF2": -0.35, "RPBE": 0.16}], "agreement": {"margin": 0.03, "all methods but RPBE": {"on_each_member's_sign": {"agree": 3, "disagree": 0}, "on_each_pair's_order": {"agree": 2, "disagree": 0, "too_close_to_tell": 1}}, "all methods": {"on_each_member's_sign": {"agree": 0, "disagree": 3}, "on_each_pair's_order": {"agree": 0, "disagree": 2, "too_close_to_tell": 1}}, "HSE06-D3(BJ) against r²SCAN+rVV10": {"on_each_member's_sign": {"agree": 3, "disagree": 0}, "on_each_pair's_order": {"agree": 3, "disagree": 0}, "mean_difference": -0.0833, "mean_absolute_difference_as_percent_of_the_mean_size": 19.5, "mean_absolute_difference_in_changes_between_members_as_percent_of_their_mean_size": 30.0}, "rev-vdW-DF2 against r²SCAN+rVV10": {"on_each_member's_sign": {"agree": 3, "disagree": 0}, "on_each_pair's_order": {"agree": 2, "disagree": 0, "too_close_to_tell": 1}, "mean_difference": 0.04, "mean_absolute_difference_as_percent_of_the_mean_size": 9.4, "mean_absolute_difference_in_changes_between_members_as_percent_of_their_mean_size": 30.0}, "RPBE against r²SCAN+rVV10": {"on_each_member's_sign": {"agree": 0, "disagree": 3}, "on_each_pair's_order": {"agree": 0, "disagree": 2, "too_close_to_tell": 1}, "mean_difference": 0.627, "mean_absolute_difference_as_percent_of_the_mean_size": 146.9, "mean_absolute_difference_in_changes_between_members_as_percent_of_their_mean_size": 190.0}}}, {"quantity": "the reaction energy, in eV", "methods_and_checks": ["Plane-wave PAW DFT on slabs in VASP 6.6.1, with no zero-point terms. A learned potential proposed the structures, r²SCAN+rVV10 converged them, and any other method is a single point on those. This sort of step missed our check against measurements. Against 4 measured apparent activation energies, of silanes with silica's OH and of water with Al–CH₃, with zero-point terms added, r²SCAN+rVV10 was off by 0.27 eV on average (31% of their mean size), and too low in 2. On the same structures the error was 0.26 eV (30%) in HSE06-D3(BJ), 0.28 eV (33%) in rev-vdW-DF2, 0.48 eV (56%) in RPBE. Of 5 differences over 0.3 eV between those cases, r²SCAN+rVV10 had the right sign in 3, and was off by 0.45 eV (55%) on average. One reference was measured in supercritical CO₂, and one is our slope through two measured rates. No barrier of a metal precursor, or on a nitride, was checked. As a rough test of energies, one molecule's ligand exchanges in r²SCAN+rVV10 released this share of a whole cycle's measured heat, which includes the film's condensation: 72% for Al₂O₃. These checks, and any counts of repeated searches, are from calculations in our DFT code, another code. On our DFT code's structures for 81 cases, VASP's barriers and energies differed from that code's by a mean 0.016 eV in r²SCAN+rVV10 (1.4% of their mean size), by 0.009 eV or less in HSE06-D3(BJ) and RPBE (under 1%), and by 0.031 eV in rev-vdW-DF2 (3%). In the 38 quickest of 64 cases that were repeated whole, r²SCAN+rVV10's values differed by a median 0.013 eV (1%). But three of those searches ended with another path or site, and had values up to fourfold, or 1.5 eV, apart. RPBE has no dispersion term, so can put a state that dispersion binds, as it does a large adsorbed molecule, far too high. The methods' agreement is therefore also counted without it."], "members": [{"member": "SiHMe₃", "r²SCAN+rVV10": -0.97, "HSE06-D3(BJ)": -0.97, "rev-vdW-DF2": -0.89, "RPBE": 0.2}, {"member": "SiH₂Me₂", "note": "Its own record lists a doubt.", "r²SCAN+rVV10": -1.08, "HSE06-D3(BJ)": -1.08, "rev-vdW-DF2": -1.02, "RPBE": -0.11}, {"member": "SiH₃Me", "note": "Its own record lists a doubt.", "r²SCAN+rVV10": -1.08, "HSE06-D3(BJ)": -1.07, "rev-vdW-DF2": -1.02, "RPBE": -0.28}], "agreement": {"margin": 0.03, "all methods but RPBE": {"on_each_member's_sign": {"agree": 3, "disagree": 0}, "on_each_pair's_order": {"agree": 2, "disagree": 0, "too_close_to_tell": 1}}, "all methods": {"on_each_member's_sign": {"agree": 2, "disagree": 1}, "on_each_pair's_order": {"agree": 2, "disagree": 0, "too_close_to_tell": 1}}, "HSE06-D3(BJ) against r²SCAN+rVV10": {"on_each_member's_sign": {"agree": 3, "disagree": 0}, "on_each_pair's_order": {"agree": 2, "disagree": 0, "too_close_to_tell": 1}, "mean_difference": 0.00333, "mean_absolute_difference_as_percent_of_the_mean_size": 0.3, "mean_absolute_difference_in_changes_between_members_as_percent_of_their_mean_size": 9.1}, "rev-vdW-DF2 against r²SCAN+rVV10": {"on_each_member's_sign": {"agree": 3, "disagree": 0}, "on_each_pair's_order": {"agree": 2, "disagree": 0, "too_close_to_tell": 1}, "mean_difference": 0.0667, "mean_absolute_difference_as_percent_of_the_mean_size": 6.4, "mean_absolute_difference_in_changes_between_members_as_percent_of_their_mean_size": 18.2}, "RPBE against r²SCAN+rVV10": {"on_each_member's_sign": {"agree": 2, "disagree": 1}, "on_each_pair's_order": {"agree": 2, "disagree": 0, "too_close_to_tell": 1}, "mean_difference": 0.98, "mean_absolute_difference_as_percent_of_the_mean_size": 93.9, "mean_absolute_difference_in_changes_between_members_as_percent_of_their_mean_size": 336.4}}}]}